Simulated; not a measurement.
{"formula": "La2CrNpS6", "space_group": "P2_1/c", "property": "magnetic ground state among collinear orders", "method": {"name": "r²SCAN", "program": "dft", "known_error": "On compounds of Ce, Yb and the actinides in our tests, it told rightly whether a magnet has a net moment or is an antiferromagnet in 29 of 41, and gave moments to 30 of 43 that have no magnetic order."}, "notes": ["The moments are spins alone, and a site's is that within a sphere whose radius is about 0.4 of its atom's shortest bond.", "A label such as S1 counts that element's sites, in the structure's order.", "The values with spin–orbit coupling rest on a further run, with no atom moved and the spins started along c. All the others leave it out. A small change in an actinide's spin doesn't show that the coupling matters little.", "A partly filled 5f shell has several states in r²SCAN, and a calculation can end in one that is up to 0.1 eV per atom above the lowest, with another gap and another ranking of the magnetic orders.", "The moments on neptunium are the spins alone, without the orbital moment, which opposes the spin and is usually as large or larger. The real moments on neptunium, and their order, may be quite different, or they may vanish.", "r²SCAN puts the filled 5f levels of neptunium too high and the empty ones too low, so the real gap may be much wider than r²SCAN's.", "With spin–orbit coupling a gap in r²SCAN is usually too narrow, so it needn't be nearer the real one than the gap without."], "caution": "Some of these results are doubtful; see the notes after them.", "structure": {"cell": {"a": 6.654, "b": 7.231, "c": 11.637, "beta": 123.21}, "sites": [["La", "4e", 0.2136, 0.0921, 0.7475], ["Cr", "2a", 0, 0, 0], ["Np", "2d", 0.5, 0, 0.5], ["S", "4e", 0.105, 0.2025, 0.4386], ["S", "4e", 0.2435, 0.6778, 0.4419], ["S", "4e", 0.3546, 0.0363, 0.232]], "relaxed_in": "r²SCAN", "starting_structure": "a calculated one from the Alexandria database"}, "values": {"magnetic_order": "ferromagnetic", "kind_of_order_is_decided_in_this_method": true, "net_moment_μB_per_formula_unit": 7.0, "magnetisation_T": 0.35, "site_moments_μB": {"Cr": 2.88, "Np": 3.49, "S1": -0.03, "S2": -0.04, "S3": -0.03}, "with_spin_orbit": {"sizes_of_spin_moments_μB": {"Cr": 2.9, "Np": 3.32}, "net_spin_moment_μB_per_formula_unit": 6.87}, "without_it_on_the_same_k_points": {"sizes_of_spin_moments_μB": {"Cr": 2.87, "Np": 3.49}, "net_spin_moment_μB_per_formula_unit": 7.0}, "list_of_orders": [{"order": "parallel spins", "energy_meV_per_magnetic_atom": 0}, {"order": "spins opposed in half of the Cr–Np pairs at 4.87 Å, none at 4.91 Å and none of the Cr–Cr pairs at 6.65 Å", "energy_meV_per_magnetic_atom": 6.8}, {"order": "spins opposed in all of the Cr–Np pairs at 4.87 Å, none at 4.91 Å and none of the Cr–Cr pairs at 6.65 Å", "energy_meV_per_magnetic_atom": 12.4}, {"order": "Cr opposed to Np (spins opposed in all of the Cr–Np pairs at 4.87 Å, all at 4.91 Å and none of the Cr–Cr pairs at 6.65 Å)", "energy_meV_per_magnetic_atom": 44}]}, "ground_state": {"method": "r²SCAN", "program": "dft", "energy_above_hull_meV_per_atom": 49}, "notes_on_the_results": {"notes": ["By their coarse meshes of k-points, the list's energies can be several meV off.", "The pairs that S bridges at over 140° are Cr–S–Np at 4.87 Å (141°) and 4.91 Å (140 to 143°).", "This is the lowest state found from 17 collinear starts. The list's distances and energies, per Cr or Np atom, are from rougher runs with fewer k-points, on the structure relaxed from parallel spins. With the two compared states relaxed and with the full k-points, the best other state of short period (spins opposed in all of the Cr–Np pairs at 4.87 Å, none at 4.91 Å and none of Cr–Cr at 6.65 Å) lies 12.1 meV per Cr or Np atom higher. An order that turns over less often, as with two layers up and two down, or unevenly, as with one spin in four, lies closer to parallel spins, at +6.7 meV per Cr or Np atom with the full k-points, but isn't counted as the best other state. The list leaves out further states, from +13.5 up."]}}